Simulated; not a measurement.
{"formula": "K2Ni(CO3)(PO4)", "space_group": "P2_1/m", "property": "electric field gradients and quadrupole couplings", "method": {"name": "r²SCAN+U (U = 2.4 eV on Ni)", "program": "our DFT code", "known_error": "In our tests on 74 crystals, none a known magnet or with a U, 83 quadrupole couplings lay typically 10% from the measured ones, but small ones can be far off, and in four salts with nearly degenerate d orbitals Fe's Mössbauer splittings were mostly 1.6 to 3 times too large."}, "notes": ["The gradients are for atoms at rest. Vzz is the tensor's principal value of largest size. A coupling is the size of eQVzz/h, for the isotope's tabulated quadrupole moment Q (Stone, IAEA, INDC(NDS)-0833, 2021). A site's number counts its element's sites in the structure's order.", "The gradient at Ni is less sure than the known error says. In our repeats of gradients over 0.3 × 10²¹ V/m² that passed our other checks, our DFT code's and VASP's sizes differed by over a quarter at 17 of 48 sites of Ni and 12 of 44 of Ir, against 4% of all others.", "The gradients are those of the magnetic state, whose order, uneven filling of the orbitals or slight distortion can give a site a gradient or an asymmetry that the structure's symmetry forbids. Where it makes a site's atoms differ, the largest is given. An NQR line leaves out the hyperfine field of that order, which would split it.", "The remaining notes are on the crystal's structure and ground state.", "In our tests on oxides, the gap in r²SCAN with a U missed measured ones by 0.5 eV on average, and was about as often too wide as too narrow.", "r²SCAN+U can choose the wrong magnetic order, or give one to a crystal that really has none."], "caution": "Some of these results are doubtful; see the notes after them.", "structure": {"cell": {"a": 5.317, "b": 6.919, "c": 9.46, "beta": 91.72}, "sites": [["K", "4f", 0.2542, 0.0312, 0.2456], ["Ni", "2e", 0.2199, 0.25, 0.8588], ["C", "2e", 0.2628, 0.25, 0.6087], ["P", "2e", 0.7226, 0.25, 0.0708], ["O", "2e", 0.0501, 0.25, 0.6726], ["O", "2e", 0.2858, 0.25, 0.4798], ["O", "2e", 0.4363, 0.25, 0.0239], ["O", "2e", 0.4499, 0.25, 0.7008], ["O", "2e", 0.8828, 0.25, 0.9371], ["O", "4f", 0.2288, 0.5675, 0.8401]], "relaxed_in": "r²SCAN+U (U = 2.4 eV on Ni)", "starting_structure": "a calculated one from the Materials Project"}, "values": {"sites": {"K": {"Vzz_1e21_V_per_m2": -1.55, "asymmetry": 0.79, "Vzz_axis": "towards a neighbouring O", "isotope": "39K", "quadrupole_coupling_size_MHz": 2.25, "highest_NQR_line_MHz": 1.24}, "Ni": {"Vzz_1e21_V_per_m2": -1.32, "asymmetry": 0.62, "isotope": "61Ni", "quadrupole_coupling_size_MHz": 5.16, "highest_NQR_line_MHz": 2.74}, "C": {"Vzz_1e21_V_per_m2": 2.75, "asymmetry": 0.48}, "P": {"Vzz_1e21_V_per_m2": -2.23, "asymmetry": 0.69}, "O1": {"Vzz_1e21_V_per_m2": -8.87, "asymmetry": 0.9, "isotope": "17O", "quadrupole_coupling_size_MHz": 5.49, "highest_NQR_line_MHz": 1.48}, "O2": {"Vzz_1e21_V_per_m2": 8.97, "asymmetry": 0.88, "isotope": "17O", "quadrupole_coupling_size_MHz": 5.55, "highest_NQR_line_MHz": 1.5}, "O3": {"Vzz_1e21_V_per_m2": 11.4, "asymmetry": 0.75, "isotope": "17O", "quadrupole_coupling_size_MHz": 7.08, "highest_NQR_line_MHz": 1.95}, "O4": {"Vzz_1e21_V_per_m2": -9.04, "asymmetry": 0.97, "isotope": "17O", "quadrupole_coupling_size_MHz": 5.59, "highest_NQR_line_MHz": 1.49}, "O5": {"Vzz_1e21_V_per_m2": 10.8, "asymmetry": 0.5, "isotope": "17O", "quadrupole_coupling_size_MHz": 6.68, "highest_NQR_line_MHz": 1.92}, "O6": {"Vzz_1e21_V_per_m2": 9.46, "asymmetry": 0.06, "isotope": "17O", "quadrupole_coupling_size_MHz": 5.86, "highest_NQR_line_MHz": 1.76}}}, "ground_state": {"method": "r²SCAN+U", "program": "our DFT code", "energy_above_hull_meV_per_atom": 62, "magnetic_order": "antiferromagnetic"}, "notes_on_the_results": {"notes": ["Where the asymmetry is near 1, Vzz's sign and axis say little.", "The remaining notes are on the crystal's structure and ground state.", "The electrons with a U may settle in several states, and this is the lowest that a search found in this cell."]}, "run_times": {"this_property": ["Our DFT code, r²SCAN+U single point with electric field gradients (48 atoms, 60 k-points, spin-polarised): 2.8 min on 16 vCPUs (Intel Xeon)."]}}